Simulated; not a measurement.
{"formula": "Ba6Sr2Ir", "space_group": "Immm", "property": "Bader charges", "method": {"name": "r²SCAN, with Bader's analysis of the density", "program": "our DFT code", "known_error": "In our tests on over 100 crystals, our DFT code's and VASP's mean charges of an element differed by 0.01 e in the median, and by about 0.3 e at most, in perchlorates, where our DFT code's match a calculation with all the electrons."}, "notes": ["A Bader charge is not an oxidation state: in a salt it's usually smaller, and in an alloy it also counts how the atoms share the space.", "Our own script averages the atoms' charges, and gives any maximum of the density on a bond between two like atoms of a non-metal or metalloid to those atoms.", "The values leave out spin–orbit coupling.", "The remaining notes are on the crystal's structure and ground state.", "r²SCAN can give a metal moments that are too large, or that the real one lacks, and can choose the wrong order."], "caution": "Some of these results are doubtful; see the notes after them.", "values": {"mean_charges_e": null}, "structure": {"cell": {"a": 9.047, "b": 9.074, "c": 12.671}, "sites": [["Ba", "4i", 0, 0, 0.2397], ["Ba", "8n", 0.2377, 0.2372, 0], ["Sr", "4j", 0.5, 0, 0.2487], ["Ir", "2a", 0, 0, 0]], "relaxed_in": "r²SCAN", "starting_structure": "a calculated one from the Alexandria database"}, "ground_state": {"method": "r²SCAN", "program": "our DFT code", "energy_above_hull_meV_per_atom": 0, "magnetic_order": "ferromagnetic", "kind_of_order_is_decided_in_this_method": false}, "notes_on_the_results": {"notes": ["A run for this analysis departs from the ground state's: a moment differs by 0.40 μB. So one of the two isn't converged, or they are in different states. For that reason its figures, which follow, don't count as the crystal's values.", "Bader charges, in e, as each element's mean: Ba +0.65, Sr −0.82 and Ir −2.23.", "The atoms' regions have mean volumes, in Å³, of: Ba 50.0, Sr 87.2 and Ir 46.0.", "The remaining notes are on the crystal's structure and ground state.", "The crystal's relaxation moved far from the starting structure.", "The crystal's structure is within 0.1 Å of space group I4/mmm.", "The magnetic order is undecided, since no order with opposed spins was tried."]}, "run_times": {"this_property": ["Our DFT code, r²SCAN single point with Bader charges (9 atoms, 192 k-points, spin-polarised): 90 s on 16 vCPUs (AMD EPYC)."]}}